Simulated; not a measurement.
{"formula": "Ba3In2Ga2", "space_group": "Immm", "property": "electric field gradients and quadrupole couplings", "method": {"name": "r²SCAN", "program": "dft", "known_error": "In our tests on 74 crystals, none a known magnet or with a U, 83 quadrupole couplings lay typically 10% from the measured ones, but small ones can be far off, and in four salts with nearly degenerate d orbitals Fe's Mössbauer splittings were mostly 1.6 to 3 times too large."}, "notes": ["The gradients are for atoms at rest. Vzz is the tensor's principal value of largest size. A coupling is the size of eQVzz/h, for the isotope's tabulated quadrupole moment Q (Stone, IAEA, INDC(NDS)-0833, 2021). A site's number counts its element's sites in the structure's order.", "Spin–orbit coupling is left out, which can move the gradients at and beside In. In our tests it moved some heavy elements' by next to nothing, and Bi's in Bi₂Se₃ by over half.", "The gradients are those of the magnetic state, whose order, uneven filling of the orbitals or slight distortion can give a site a gradient or an asymmetry that the structure's symmetry forbids. Where it makes a site's atoms differ, the largest is given. An NQR line leaves out the hyperfine field of that order, which would split it."], "caution": "Some of these results are doubtful; see the notes after them.", "structure": {"cell": {"a": 4.761, "b": 4.995, "c": 21.343}, "sites": [["Ba", "2a", 0, 0, 0], ["Ba", "4j", 0.5, 0, 0.1804], ["In", "4j", 0.5, 0, 0.3692], ["Ga", "4i", 0, 0, 0.4407]], "relaxed_in": "r²SCAN", "starting_structure": "a calculated one from the Alexandria database"}, "values": {"sites": {"Ba1": {"Vzz_1e21_V_per_m2": -2.69, "asymmetry": 0.43, "isotope": "137Ba", "quadrupole_coupling_size_MHz": 15.3, "highest_NQR_line_MHz": 7.9}, "Ba2": {"Vzz_1e21_V_per_m2": 0.84, "asymmetry": 0.64, "isotope": "137Ba", "quadrupole_coupling_size_MHz": 4.77, "highest_NQR_line_MHz": 2.54}, "In": {"Vzz_1e21_V_per_m2": 9.56, "asymmetry": 0.29, "isotope": "115In", "quadrupole_coupling_size_MHz": 178, "highest_NQR_line_MHz": 29.5}, "Ga": {"Vzz_1e21_V_per_m2": 4.99, "asymmetry": 0.53, "Vzz_axis": "along b", "isotope": "69Ga", "quadrupole_coupling_size_MHz": 20.6, "highest_NQR_line_MHz": 10.8}}}, "ground_state": {"method": "r²SCAN", "program": "dft", "energy_above_hull_meV_per_atom": 32, "magnetic_order": "antiferromagnetic"}, "notes_on_the_results": {"notes": ["By Löwdin's projections, Ga's p orbital along the axis of Vzz holds 0.72 electrons, and the two across it 0.76 each on average. These counts move charge from anions to cations, so they compare only between sites with like neighbours, and to about 0.03 electron. In our tests an imbalance of under 0.2 electron followed the gradient poorly.", "At Ba1, Ba2 and In, a coarser mesh of k-points may change the gradient by up to a quarter, or by 0.04 × 10²¹ V/m² where it is small.", "The remaining notes are on the crystal's structure and ground state.", "Only some starts reach its moments, and DFT often gives such a metal moments that the real one lacks, so this one's may not be real."]}, "run_times": {"this_property": ["r²SCAN single point with electric field gradients, 2 runs (14 atoms, spin-polarised): 71 s (192 k-points) and 3.2 min (450 k-points) on 16 vCPUs (AMD EPYC).", "r²SCAN single point (14 atoms, 240 k-points, spin-polarised): 1.9 min on 16 vCPUs (AMD EPYC).", "Together these used 1.7 vCPU-hours."]}}